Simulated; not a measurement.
{"material": "amorphous La₂O₃", "defect": "W in place of La", "method": "These results are calculated by density functional theory, in the hybrid HSE06 unless a key names another functional. The film is modelled by 6 periodic cells, with no surface, which were chosen from 9 for a low energy and a wide gap. First the learned potential PET-MAD-S 1.6 quenched them from the melt at about 400 K/ps, with springs to keep hot anions from pairing. r²SCAN then aged each by keeping whichever of over 100 local disturbances lowered it, and r²SCAN+rVV10 relaxed it to zero stress. Plain r²SCAN then relaxed its atoms once more. Each site is a random La atom of a cell. The film only relaxes about the defect, and isn't melted or annealed with it, so an impurity that was there during growth may be bonded otherwise. Our plane-wave PAW DFT code relaxed each charge at fixed volume and spin, first in r²SCAN (500 eV) from distorted starts and from the neighbouring charges' structures, and then in HSE06 (450 eV) from the best of those, at Γ. Spin–orbit coupling and zero-point motion are left out. Charged cells have Kumagai and Oba's correction, and vertical levels that of Gake et al., both in our own code, with the film's dielectric constants from perturbation theory in r²SCAN, at Γ in one to three of its cells.", "known_error": "In our tests, mostly on vacancies, H and main-group guests in oxides and nitrides, a site's thermodynamic level in HSE06 moved by 0.05 eV in VASP at the same structures (root mean square), by 0.2 in a cell four times as large, and by 0.2 with 60% more starts, which moved a mean of six sites by 0.1. Most hardly moved, and a few by 1 eV or more. Those starts moved HSE06's vertical levels by 0.4 eV, and formation energies in both HSE06 and r²SCAN by 0.2, apart from two sites in Si₃N₄. Where we compared them, HSE06's gaps of such cells lay from about 1.5 eV under measured ones (SiO₂ and AlN) to about 1 over (Nb₂O₅), so whether a level near an edge is in a real film's gap isn't settled.", "check_against_measurements": "In HSE06, eleven vertical levels in amorphous oxides were 0.9 eV from measured absorption, photoemission and detrapping energies (root mean square), which misses our bar of 0.6, though an absorption also has the attraction that these leave out. The error in a change was 1.2 eV, against 2.1 for predicting none. HSE06's thermodynamic levels in two silicate glasses failed against redox potentials in melts: under 80% of pairs were in order, and changes were worse than predicting none. A melt compensates each charge and these cells don't, and the errors follow the defect's charge, by about 1 eV for each unit.", "definitions": "A level is the Fermi level at which two relaxed charges are equal in energy, whatever barrier lies between them. A vertical level keeps the atoms of its first charge, and has no attraction between electron and hole. Each method's edges are its own highest filled and lowest empty levels of the same cell with nothing added. They can be tail states, and they and the film's own traps can lie on the miscoordinated atoms that a fast quench leaves. U is the level at which a charge gains an electron less that at which it loses one. It is given only at sites where every carrier is on or beside the defect, and the spin on the W changes in both steps with no bond between anions made or broken, so its mean needn't be the difference of the mean levels. A carrier counts as spread if under about half of it lies in a sphere of 15 atoms' volume. So small a cell can't hold a shallow, hydrogen-like state. A state with no unpaired electron is spin-restricted. Each method has its own state of each charge, which is the lowest that it found, except that one with a spread carrier has to be 0.7 eV lower to count, and one with a carrier trapped elsewhere 0.5 eV. Charges that weren't tried can be lower, as the film itself can trap further carriers. A bond is any contact within 0.45 Å of the covalent radii's sum that no third atom bridges at over 80°. Formation energies have the Fermi level at the method's own valence edge, and exchange atoms with bcc W and double hcp La. They leave out what the glass itself gained, where undoing the defect shows a gain. If the W held all the change, its formal valence would be the charge plus 3. An atom's spin or share is that in its Voronoi cell.", "charges_tried": ["+3", "+2", "+1", "0", "−1"], "site": "5 of 6", "place_angstrom": [4.81, 12.5, 3.65], "bonds_of_the_La_that_was_there_in_r2scan": "O at 2.27, O at 2.37, O at 2.38, O at 2.53, O at 2.53, O at 2.56 Å", "the_host_cells_atoms_by_number_of_bonds_in_r2scan": {"La": {"5": 8, "6": 17, "7": 15, "8": 2}, "O": {"3": 3, "4": 47, "5": 12, "6": 1}}, "structure_before_relaxing_made_from_the_r2scan_host": {"lattice_angstrom": [[12.421, 0.421, 0.186], [0.425, 12.312, 0.241], [0.185, 0.238, 12.143]], "positions_angstrom": {"La1": [4.16, 7.69, 5.84], "La2": [9.65, 11.9, 9.86], "La3": [10.95, 7.91, 4.19], "La4": [7.41, 8.99, 4.88], "La5": [1.46, 9.87, 4.12], "La6": [0.98, 8.54, 7.6], "La7": [1.62, 6.64, 2.17], "La8": [3.49, 9.17, 10.96], "La9": [10.35, 8.55, 9.67], "La10": [2.48, 11.75, 0.96], "La11": [3.89, 10.97, 7.68], "La12": [0.43, 1.17, 6.45], "La13": [2.88, 1.97, 9.9], "La14": [11.09, 0.85, 3.43], "La15": [5.96, 11.67, 10.76], "La16": [8.38, 11.49, 2.75], "La17": [4.83, 6.02, 12.04], "La18": [8.47, 5.75, 6.68], "La19": [6.52, 2.39, 9.13], "La20": [6.88, 8.6, 8.55], "La21": [10.77, 6.17, 0.32], "La22": [4.8, 8.68, 2.32], "La23": [4.47, 5.54, 8.35], "La24": [11.04, 4.44, 4.1], "La25": [1.34, 4.95, 6.2], "La26": [11.62, 10.38, 1.04], "La27": [1.58, 5.58, 10.2], "La28": [1.01, 11.6, 9.94], "La29": [7.2, 2.44, 3.92], "La30": [7.65, 8.65, 12.23], "La31": [7.83, 6.08, 2.73], "La32": [10.48, 10.85, 6.29], "La33": [9.29, 2.31, 6.63], "La34": [1.57, 3.12, 1.08], "La35": [8.09, 5.39, 10.48], "La36": [11.13, 4.41, 8.86], "La37": [4.08, 2.4, 6.28], "La38": [5.24, 2.47, 0.69], "La39": [7.07, 12.0, 6.69], "La40": [11.02, 2.14, 12.18], "La41": [4.62, 4.96, 3.65], "O42": [3.0, 7.71, 3.79], "O43": [6.21, 4.19, 10.94], "O44": [0.93, 1.55, 11.61], "O45": [8.65, 6.51, 12.48], "O46": [6.22, 6.57, 7.38], "O47": [10.91, 5.13, 6.61], "O48": [0.17, 11.58, 5.33], "O49": [8.94, 6.93, 8.77], "O50": [10.26, 6.12, 2.58], "O51": [5.58, 9.43, 6.55], "O52": [8.47, 3.92, 8.38], "O53": [4.4, 3.28, 8.46], "O54": [2.92, 3.92, 11.28], "O55": [3.86, 4.99, 5.91], "O56": [12.84, 6.0, 4.26], "O57": [6.54, 7.21, 10.6], "O58": [2.16, 9.82, 9.03], "O59": [6.74, 2.1, 6.32], "O60": [6.37, 0.97, 2.03], "O61": [1.81, 2.81, 5.64], "O62": [5.86, 7.16, 4.21], "O63": [1.36, 10.24, 11.85], "O64": [5.23, 9.75, 0.22], "O65": [5.13, 9.86, 9.39], "O66": [8.86, 0.67, 4.42], "O67": [4.46, 12.48, 5.9], "O68": [12.52, 8.84, 2.68], "O69": [11.47, 10.37, 8.65], "O70": [3.43, 11.86, 10.85], "O71": [0.65, 5.27, 0.39], "O72": [5.96, 6.87, 1.39], "O73": [3.56, 6.82, 10.21], "O74": [2.58, 9.47, 6.21], "O75": [9.76, 10.01, 4.17], "O76": [1.96, 0.55, 8.1], "O77": [4.83, 2.62, 4.08], "O78": [1.05, 4.01, 8.54], "O79": [11.15, 2.11, 8.19], "O80": [6.52, 4.14, 2.39], "O81": [6.75, 11.35, 4.43], "O82": [8.04, 13.15, 10.68], "O83": [10.39, 4.28, 11.19], "O84": [0.61, 11.32, 2.32], "O85": [4.95, 1.61, 10.93], "O86": [12.11, 9.07, 5.85], "O87": [11.63, 2.87, 2.13], "O88": [8.2, 9.97, 10.22], "O89": [8.64, 4.17, 4.69], "O90": [7.45, 9.22, 2.36], "O91": [10.29, 12.47, 1.75], "O92": [10.29, 8.6, -0.15], "O93": [3.28, 4.7, 1.86], "O94": [2.38, 6.64, 7.57], "O95": [11.16, 2.42, 5.19], "O96": [3.21, 1.4, 1.52], "O97": [11.44, 12.35, 11.29], "O98": [5.79, 12.6, 8.54], "O99": [9.22, 12.53, 7.67], "O100": [3.27, 7.61, 0.82], "O101": [3.46, 10.71, 2.91], "O102": [8.82, 7.14, 4.86], "O103": [11.84, 6.82, 9.96], "O104": [8.43, 9.8, 6.94], "W105": [4.81, 12.5, 3.65]}}, "gap_in_hse06_ev": 4.7, "gap_in_r2scan_ev": 3.69, "levels": [{"charges": "+3/+2", "above_valence_edge_in_hse06_ev": 3.35, "below_conduction_edge_in_hse06_ev": 1.35, "above_valence_edge_in_r2scan_ev": 2.73}, {"charges": "+2/+1", "above_valence_edge_in_hse06_ev": 3.5, "below_conduction_edge_in_hse06_ev": 1.2, "above_valence_edge_in_r2scan_ev": 2.77}, {"charges": "+1/0", "above_valence_edge_in_hse06_ev": 3.78, "below_conduction_edge_in_hse06_ev": 0.91, "above_valence_edge_in_r2scan_ev": 3.06}, {"charges": "0/−1", "above_valence_edge_in_hse06_ev": 3.99, "below_conduction_edge_in_hse06_ev": 0.71, "above_valence_edge_in_r2scan_ev": 3.38}], "vertical_levels": [{"from_charge": "+3", "to_charge": "+2", "above_valence_edge_in_hse06_ev": 4.44, "below_conduction_edge_in_hse06_ev": 0.25}, {"from_charge": "+2", "to_charge": "+3", "above_valence_edge_in_hse06_ev": 2.18, "below_conduction_edge_in_hse06_ev": 2.52}, {"from_charge": "+1", "to_charge": "+2", "above_valence_edge_in_hse06_ev": 1.6, "below_conduction_edge_in_hse06_ev": 3.1}, {"from_charge": "0", "to_charge": "+1", "above_valence_edge_in_hse06_ev": 2.68, "below_conduction_edge_in_hse06_ev": 2.02}, {"from_charge": "−1", "to_charge": "0", "above_valence_edge_in_hse06_ev": 2.56, "below_conduction_edge_in_hse06_ev": 2.14}], "u_by_charge_in_hse06_ev": {"+2": 0.15, "+1": 0.28, "0": 0.21}, "states_in_hse06": [{"charge": "+3", "unpaired_electrons": 0, "lowest_of_the_charges_tried_at_fermi_levels": "below 3.35 eV", "formation_energy_in_r2scan_ev": -2.09, "correction_included_in_hse06_ev": 0.32, "bonds_of_the_added_W": "O at 1.82, O at 1.84, O at 1.92, O at 1.99, O at 2.06, O at 2.07 Å", "unpaired_electrons_tried_in_either_method": [0], "starts": {"HSE06": 3, "r²SCAN": 8}, "largest_force_ev_per_angstrom": 0.006, "relaxed_positions_of_atoms_that_moved_over_0.15_angstrom": {"La1": [4.11, 7.83, 5.73], "La5": [1.31, 9.87, 4.2], "La23": [4.4, 5.56, 8.17], "La27": [1.63, 5.55, 10.42], "La34": [1.57, 3.17, 1.28], "La37": [3.96, 2.31, 6.25], "O42": [2.97, 8.08, 3.69], "O44": [1.04, 1.57, 11.78], "O48": [0.01, 11.55, 5.33], "O51": [5.52, 9.53, 6.41], "O54": [3.03, 3.84, 11.52], "O55": [3.84, 4.79, 5.85], "O60": [5.99, 0.89, 2.05], "O66": [8.76, 0.63, 4.31], "O67": [3.91, 12.58, 5.12], "O71": [0.66, 5.22, 0.54], "O75": [9.61, 9.96, 4.21], "O77": [4.8, 2.34, 4.02], "O78": [1.17, 4.02, 8.77], "O81": [6.39, 11.97, 4.43], "O82": [7.9, 13.04, 10.42], "O90": [7.31, 9.41, 2.41], "O93": [3.25, 4.76, 2.03], "O94": [2.44, 6.71, 7.3], "O96": [3.33, 1.39, 1.98], "O98": [5.58, 12.64, 8.27], "O101": [4.19, 11.22, 2.8], "W105": [4.86, 12.75, 3.57]}}, {"charge": "+2", "unpaired_electrons": 1, "carriers": "on or beside the defect", "lowest_of_the_charges_tried_at_fermi_levels": "above 3.35 eV and below 3.50 eV", "formation_energy_in_r2scan_ev": 0.63, "correction_included_in_hse06_ev": 0.09, "bonds_of_the_added_W": "O at 1.82, O at 1.93, O at 2.04, O at 2.04, O at 2.09, O at 2.21 Å", "atoms_with_most_spin": [{"atom": "W105", "spin": 0.71}], "unpaired_electrons_tried_in_either_method": [1], "starts": {"HSE06": 3, "r²SCAN": 13}, "largest_force_ev_per_angstrom": 0.009, "relaxed_positions_of_atoms_that_moved_over_0.15_angstrom": {"La1": [4.09, 7.78, 5.73], "La5": [1.32, 9.86, 4.2], "La23": [4.39, 5.56, 8.2], "La27": [1.62, 5.54, 10.4], "La34": [1.57, 3.14, 1.26], "O42": [2.95, 8.04, 3.7], "O44": [1.03, 1.57, 11.76], "O54": [3.01, 3.84, 11.49], "O55": [3.82, 4.85, 5.86], "O60": [6.0, 0.9, 2.09], "O64": [5.27, 9.7, 0.07], "O67": [4.0, 12.58, 5.16], "O69": [11.37, 10.23, 8.61], "O75": [9.62, 9.97, 4.2], "O77": [4.83, 2.46, 4.07], "O78": [1.14, 4.01, 8.76], "O81": [6.5, 11.76, 4.43], "O82": [7.91, 13.04, 10.43], "O90": [7.35, 9.35, 2.38], "O94": [2.4, 6.7, 7.36], "O96": [3.31, 1.39, 1.94], "O98": [5.58, 12.64, 8.27], "O101": [4.19, 11.11, 2.76], "W105": [4.87, 12.73, 3.56]}}, {"charge": "+1", "unpaired_electrons": 0, "carriers": "on or beside the defect", "lowest_of_the_charges_tried_at_fermi_levels": "above 3.50 eV and below 3.78 eV", "formation_energy_in_r2scan_ev": 3.4, "correction_included_in_hse06_ev": 0.03, "bonds_of_the_added_W": "O at 1.84, O at 1.85, O at 1.89, O at 1.91 Å", "other_minima": [{"uncorrected_energy_over_this_in_hse06_ev": 0.14, "unpaired_electrons": 2}, {"uncorrected_energy_over_this_in_hse06_ev": 0.27, "unpaired_electrons": 0}, {"uncorrected_energy_over_this_in_hse06_ev": 0.58, "unpaired_electrons": 2, "carriers": "some trapped elsewhere in the film"}, {"uncorrected_energy_over_this_in_hse06_ev": 0.64, "unpaired_electrons": 0}], "unpaired_electrons_tried_in_either_method": [0, 2], "starts": {"HSE06": 5, "r²SCAN": 22}, "largest_force_ev_per_angstrom": 0.043, "relaxed_positions_of_atoms_that_moved_over_0.15_angstrom": {"La16": [8.51, 11.4, 2.8], "La28": [1.12, 11.68, 10.04], "La34": [1.38, 3.23, 0.94], "La37": [4.06, 2.35, 6.07], "La38": [4.9, 2.33, 1.14], "La39": [7.15, 11.98, 6.91], "O43": [5.96, 4.54, 10.31], "O47": [10.75, 5.1, 6.55], "O53": [4.32, 3.18, 8.27], "O54": [2.7, 3.95, 11.1], "O57": [6.61, 7.35, 10.66], "O60": [5.68, 0.26, 2.23], "O66": [8.88, 0.7, 4.18], "O67": [4.54, 12.22, 5.56], "O71": [0.65, 5.45, 0.35], "O77": [4.93, 2.83, 4.05], "O78": [0.96, 4.18, 8.43], "O80": [6.59, 3.98, 2.25], "O81": [6.89, 11.47, 4.64], "O82": [8.0, 13.14, 10.52], "O85": [5.0, 1.76, 11.12], "O93": [3.38, 4.59, 1.74], "O96": [2.87, 1.59, 1.46], "O101": [3.7, 10.98, 3.06], "W105": [5.16, 11.76, 3.89]}}, {"charge": "0", "unpaired_electrons": 1, "carriers": "on or beside the defect", "lowest_of_the_charges_tried_at_fermi_levels": "above 3.78 eV and below 3.99 eV", "formation_energy_in_r2scan_ev": 6.46, "bonds_of_the_added_W": "O at 1.85, O at 1.93, O at 2.00, O at 2.01 Å", "atoms_with_most_spin": [{"atom": "W105", "spin": 0.74}], "other_minima": [{"uncorrected_energy_over_this_in_hse06_ev": 0.49, "unpaired_electrons": 3}], "unpaired_electrons_tried_in_either_method": [1, 3], "starts": {"HSE06": 3, "r²SCAN": 31}, "largest_force_ev_per_angstrom": 0.018, "relaxed_positions_of_atoms_that_moved_over_0.15_angstrom": {"La10": [2.52, 11.86, 1.06], "La27": [1.55, 5.71, 10.08], "La28": [1.14, 11.7, 10.06], "La34": [1.41, 3.25, 0.92], "La37": [4.07, 2.27, 6.09], "La38": [4.97, 2.27, 1.17], "La39": [7.13, 11.96, 6.91], "O42": [2.99, 7.86, 3.77], "O43": [5.96, 4.53, 10.29], "O47": [10.75, 5.12, 6.54], "O53": [4.33, 3.18, 8.26], "O54": [2.72, 3.98, 11.08], "O55": [3.8, 5.09, 5.78], "O57": [6.6, 7.34, 10.65], "O60": [5.91, 0.42, 2.29], "O66": [8.95, 0.74, 4.24], "O67": [4.68, 12.19, 5.67], "O70": [3.49, 11.95, 10.96], "O71": [0.65, 5.46, 0.33], "O77": [4.93, 2.85, 4.09], "O78": [0.94, 4.18, 8.42], "O80": [6.57, 3.98, 2.25], "O81": [6.99, 11.49, 4.66], "O82": [8.03, 13.15, 10.51], "O85": [5.04, 1.75, 11.12], "O96": [2.89, 1.6, 1.42], "O98": [5.65, 12.67, 8.58], "O101": [3.7, 10.97, 3.06], "W105": [5.18, 11.76, 3.86]}}, {"charge": "−1", "unpaired_electrons": 2, "carriers": "on or beside the defect", "lowest_of_the_charges_tried_at_fermi_levels": "above 3.99 eV", "formation_energy_in_r2scan_ev": 9.84, "correction_included_in_hse06_ev": 0.08, "bonds_of_the_added_W": "O at 1.83, O at 1.95, O at 1.97 Å", "atoms_with_most_spin": [{"atom": "W105", "spin": 1.5}, {"atom": "O67", "spin": 0.13, "from_the_added_atom_angstrom": 1.9, "bonds": "W at 1.95, La at 2.41, La at 2.48, La at 2.62 Å"}, {"atom": "O81", "spin": 0.12, "from_the_added_atom_angstrom": 2.0, "bonds": "W at 1.97, La at 2.36, La at 2.42, La at 2.53 Å"}], "other_minima": [{"uncorrected_energy_over_this_in_hse06_ev": 0.51, "unpaired_electrons": 2}, {"uncorrected_energy_over_this_in_hse06_ev": 0.69, "unpaired_electrons": 4}], "unpaired_electrons_tried_in_either_method": [0, 2, 4], "starts": {"HSE06": 3, "r²SCAN": 23}, "largest_force_ev_per_angstrom": 0.044, "relaxed_positions_of_atoms_that_moved_over_0.15_angstrom": {"La10": [2.55, 11.85, 1.07], "La13": [3.03, 1.98, 9.92], "La27": [1.55, 5.68, 10.09], "La28": [1.14, 11.71, 10.08], "La34": [1.47, 3.21, 0.94], "La37": [4.09, 2.34, 6.09], "La38": [5.15, 2.29, 1.08], "La39": [7.12, 12.01, 6.83], "O43": [5.99, 4.5, 10.36], "O51": [5.57, 9.36, 6.71], "O53": [4.35, 3.17, 8.29], "O54": [2.75, 3.98, 11.1], "O60": [6.84, 1.14, 1.94], "O63": [1.46, 10.32, 11.94], "O67": [4.7, 12.29, 5.86], "O69": [11.39, 10.25, 8.59], "O70": [3.5, 11.94, 10.96], "O77": [4.93, 2.83, 4.06], "O78": [0.95, 4.16, 8.43], "O81": [6.79, 11.45, 4.57], "O82": [8.07, 13.15, 10.51], "O85": [5.08, 1.72, 11.04], "O91": [10.39, 12.31, 1.77], "O96": [3.01, 1.58, 1.33], "O101": [3.53, 10.76, 3.06], "W105": [4.87, 11.45, 4.11]}}]}